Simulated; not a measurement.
{"formula": "Sr8Rh5", "space_group": "Pm-3m", "property": "optical response and colour of a metal", "method": {"name": "r²SCAN", "program": "dft", "known_error": "In our tests on 21 metals, its reflectance near 633 nm missed the measured one by 4 percentage points in the median, but by 19 to 28 in copper, TiN and AuAl₂, and in an earlier test by 38 in VN."}, "notes": ["The spectrum is that of independent particles, without local fields or spin–orbit coupling. The free electrons' damping isn't calculated, but taken as 0.1 eV. The transitions between bands are smeared by 0.1 eV, and their lifetimes, which would smooth peaks and dips, are left out.", "A reflectance is a flat surface's at normal incidence, and the colour is that of its mirror reflection in daylight. They and ε are means over polarisations. The film is free-standing and has that mean ε, and the sunlight is AM1.5G. The sphere is far smaller than the wavelength, and a value for a range is a mean over photon energy.", "The lowest plasmon is taken as the first energy at which ε₁ rises through zero with an ε₂ under 2, or under 5 if that zero is sharp. The strongest peak of energy loss can lie far higher. Over 8 eV ε₁ often grazes zero, so the plasmon can be many eV wide, and another zero could have counted. Its energy hasn't been tested against measurement."], "values": {"unscreened_plasma_energy_of_free_electrons_eV": 3.47, "lowest_plasmon_eV": 9.22, "interband_onset_eV": null, "reflectance_percent": {"450 nm": 42, "550 nm": 46, "633 nm": 57, "650 nm": 58}, "permittivity_at_633_nm": {"ε1": -5.6, "ε2": 12}, "interband_ε2": {"0.5 eV": 23, "0.75 eV": 17, "1 eV": 13, "1.25 eV": 18, "1.5 eV": 25, "2 eV": 11, "3 eV": 7.6, "5 eV": 2.9}, "plasmonic_quality_−ε1/ε2_at_633_nm": 0.45, "colour_CIELAB": {"L*": 75, "a*": 6, "b*": 7, "C*": 9}, "sunlight_absorbed_by_an_opaque_piece_percent": 48, "daylight_through_a_10_nm_film_percent": 42, "absorption_of_a_small_sphere_in_water_um2_per_um3": {"400 to 700 nm": 28, "700 to 1350 nm": 6.6}, "mean_interband_ε2_from_800_to_2500_nm": 18}, "structure": {"cell": {"a": 7.251}, "sites": [["Sr", "8g", 0.2517, 0.2517, 0.2517], ["Rh", "1a", 0, 0, 0], ["Rh", "1b", 0.5, 0.5, 0.5], ["Rh", "3c", 0, 0.5, 0.5]], "relaxed_in": "r²SCAN", "starting_structure": "a calculated one from the Materials Project"}, "ground_state": {"method": "r²SCAN", "program": "dft", "energy_above_hull_meV_per_atom": 113, "magnetic_order": "none"}, "notes_on_the_results": {"notes": ["The mean ε₁ first rises through zero at 0.97 eV, but with an ε₂ of 15 that is too damped to count as a plasmon. The lowest zero that is sharp, or has little loss, is the plasmon at 9.22 eV.", "Up to 8 eV, the mean ε₂ of the transitions between bands has local peaks of 25 at 1.5 eV and 5.7 at 5.8 eV. It is already over 1 at 0.3 eV, the lowest energy that is looked at, so no onset is given. A clear window, in which it stays under 1 just above the plasmon, is looked for only where the plasmon lies under 5 eV.", "Between 0.5 and 5 eV, a small sphere of it in water absorbs with its most prominent peak at 4.56 eV, where its cross-section for each volume is 81 μm² per μm³ and ε is −0.57 + 3.6i. The sphere's plasmon needs ε₁ near −3.5 and a small ε₂."]}, "run_times": {"this_property": ["r²SCAN single point with independent-particle optics (13 atoms, 256 k-points, 168 empty bands): 18 min on 4 vCPUs (AMD EPYC)."]}}